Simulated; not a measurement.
{"formula": "SmTe3", "space_group": "Cmcm", "property": "optical response and colour of a metal", "method": {"name": "r²SCAN+rVV10", "program": "our DFT code", "known_error": "In our tests on 21 metals, its reflectance near 633 nm missed the measured one by 4 percentage points in the median, but by 19 to 28 in copper, TiN and AuAl₂, and in an earlier test by 38 in VN."}, "notes": ["The spectrum is that of independent particles, without local fields or spin–orbit coupling. The free electrons' damping isn't calculated, but taken as 0.1 eV. The transitions between bands are smeared by 0.1 eV, and their lifetimes, which would smooth peaks and dips, are left out.", "The lowest plasmon is taken as the first energy at which ε₁ rises through zero with an ε₂ under 2, or under 5 if that zero is sharp. The strongest peak of energy loss can lie far higher. Over 8 eV ε₁ often grazes zero, so the plasmon can be many eV wide, and another zero could have counted. Its energy hasn't been tested against measurement.", "The remaining notes are on the crystal's structure and ground state.", "Sm is calculated as trivalent, with its 4f electrons held in the core, so their moment and levels are left out. Its PAW file is pslibrary's, regenerated with an added f projector that was set by agreement with VASP.", "The ground state's values with spin–orbit coupling are our DFT code's without it, plus the changes that VASP finds in r²SCAN, since our DFT code can't add it with our PAW files that hold 4f electrons in the core."], "structure": {"cell": {"a": 4.308, "b": 26.011, "c": 4.38}, "sites": [["Sm", "4c", 0, 0.1694, 0.25], ["Te", "4c", 0, 0.2945, 0.25], ["Te", "4c", 0, 0.5719, 0.25], ["Te", "4c", 0, 0.9278, 0.25]], "relaxed_in": "r²SCAN+rVV10", "starting_structure": "a measured one from the Crystallography Open Database"}, "values": {"unscreened_plasma_energy_of_free_electrons_eV": 5.87, "least_unscreened_plasma_energy_over_polarisations_eV": 0.63, "polarisation_of_plasmon_and_onset": "along c", "lowest_plasmon_eV": 16.41, "interband_onset_eV": null, "reflectance_percent": {"450 nm": 32, "550 nm": 41, "633 nm": 63, "650 nm": 65}, "permittivity_at_633_nm": {"ε1": -2.6, "ε2": 2.7}, "dip_in_reflectance": {"wavelength_nm": 480, "reflectance_percent": 27}, "interband_ε2": {"0.5 eV": 29, "0.75 eV": 31, "1 eV": 13, "1.25 eV": 6.2, "1.5 eV": 3.9, "2 eV": 2.3, "3 eV": 7.7, "5 eV": 9.9}, "plasmonic_quality_−ε1/ε2_at_633_nm": 0.94, "colour_CIELAB": {"L*": 73, "a*": 16, "b*": 17, "C*": 24}, "sunlight_absorbed_by_an_opaque_piece_percent": 43, "daylight_through_a_10_nm_film_percent": 57, "width_of_hyperbolic_range_eV": 1.91, "absorption_of_a_small_sphere_in_water_um2_per_um3": {"400 to 700 nm": 23, "700 to 1350 nm": 2.0}, "mean_interband_ε2_from_800_to_2500_nm": 17}, "ground_state": {"method": "r²SCAN+rVV10", "program": "our DFT code", "energy_above_hull_meV_per_atom": 0, "magnetic_order_without_4f_moments": "none"}, "notes_on_the_results": {"notes": ["A reflectance is a flat surface's at normal incidence, and the colour is that of its mirror reflection in daylight. They and ε are means over polarisations. The film is free-standing, and the sunlight is AM1.5G. The sphere is far smaller than the wavelength, and a value for a range is a mean over photon energy. The dip is the lowest clear local minimum from 390 to 750 nm, and its place is only rough.", "The crystal is so anisotropic that the film is calculated from the whole tensor of ε, and not from its mean. The film's value is the daylight that passes through flat grains which are much wider than the wavelength, averaged over all their orientations, for unpolarised light that falls face on. A single crystal 10 nm thick would pass 48 to 65%, depending on its orientation. A film whose grains are far smaller than its thickness would pass 57%, by Bruggeman's effective medium. We haven't tested either model of the grains against a measured film, and grains of a size between them can give a value outside both.", "The free electrons' plasma energy is 5.87 eV (7.1 along a, 0.6 along b and 7.3 along c). The plasmon is given for light polarised along c, where the crystal conducts best. That polarisation's ε₁ first rises through zero at 2.46 eV, but with an ε₂ of 5.0 that is too damped to count as a plasmon. The lowest zero that is sharp, or has little loss, is the plasmon at 16.41 eV.", "Up to 8 eV, the mean ε₂ of the transitions between bands has local peaks of 33 at 0.6 eV and 13 at 4.4 eV. For light polarised along c, the ε₂ of the transitions between bands is already over 1 at 0.3 eV, the lowest energy that is looked at, so no onset is given. A clear window, in which it stays under 1 just above the plasmon, is looked for only where the plasmon lies under 5 eV.", "At 633 nm, by axis, ε is −8.5 + 3.2i along a, 9.9 + 1.8i along b and −9.1 + 3.2i along c. Depending on the polarisation, it reflects 81% along a, 27% along b and 82% along c, a contrast of 55 points.", "Between 0.5 and 5 eV, a small sphere of it in water absorbs with its most prominent peak at 2.20 eV, where its cross-section for each volume is 50 μm² per μm³ and ε is −3.6 + 3.1i for the polarisation that absorbs most. The sphere's plasmon needs ε₁ near −3.5 and a small ε₂.", "From 0.3 eV, the lowest energy that is looked at, to 2.21 eV the crystal is hyperbolic: ε₁ is negative for one polarisation and positive for another, and in both larger in size than ε₂. The loss matters least at 1.60 eV, where ε is −19 + 5.3i along a, 9.0 + 1.9i along b and −20 + 5.3i along c. Its upper end is set by the negative ε₁, and just beyond it ε is −3.2 + 3.2i along c.", "Local fields would change ε most for light polarised perpendicular to its layers. The 4f electrons of Sm are held in the core, so every transition from or to them is missing."]}, "run_times": {"this_property": ["Our DFT code, r²SCAN+rVV10 single point with independent-particle optics (8 atoms, 240 k-points, 77 empty bands): 29 min on 4 vCPUs (AMD EPYC)."]}}